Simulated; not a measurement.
{"step": "NbCl3* → NbCl2* + Cl*", "face": "NbSi₂(10-12)", "about": "Part of a network of reactions for the thermal atomic layer deposition of NbSi2 on itself. The slab was cut from the crystal at rev-vdW-DF2's lattice (a = 4.810, c = 6.607 Å), and is 7.6 Å thick, with its lowest 52% of atoms held and Si outermost. In rev-vdW-DF2 it had the lowest surface energy, by only 1 to 3%, of 24 endings of 6 low-index faces that aren't polar, each in its smallest cell, at chemical potentials midway between those of the film's equilibria with its two neighbouring solids. In rev-vdW-DF2's tests of this slab with Cl, CO and an adatom, a finer k-mesh than the energies' moved an energy of adsorption by up to 0.006 eV (0.5%), a wider cell (where the site was the same) by 0.01 eV (1.0%), and more held layers by 0.03 eV (2.5%), where the percentages are of those energies' mean size.", "method": "Plane-wave PAW DFT in our DFT code. rev-vdW-DF2 made the structures and vibrations, from starts that learned potentials proposed, and r²SCAN+rVV10, optB88-vdW and RPBE are single points on those structures. optB88-vdW is close kin to rev-vdW-DF2, so their agreement shows little, and RPBE has no dispersion, so it binds large fragments too weakly. A star marks what is adsorbed. Each fragment is alone in its cell on a clean face, where a film that grows is crowded and rough. Energies are electronic, with no zero-point energy unless they say so. The slab is Nb27Si60, with its lowest 45 atoms held, in a cell of 1.53 nm² by 25 Å, with a dipole correction. Its k-mesh is 2×2 shifted for structures and 3×3 shifted for energies, which are extrapolated from a Gaussian smearing of 0.2 eV. Each energy had a search for lower electronic states. rev-vdW-DF2's also tested for a magnet, and the other methods have spin only where it found one. Wavenumbers are with the slab held still, so by the reduced mass the stretch of a bond to one of its atoms is too low, by up to about half where that atom is much the lighter. Reactants and products are each at their lowest found, and apart, from runs that aren't among those timed here. Atoms count as bonded within 1.22 times the sum of their covalent radii plus 0.1 Å, and hollows of different stacking aren't told apart.", "search": "The learned potential PET-MAD began 18 scans and 40 guesses with the bonds half made, and refined the lowest, which it also tried at 24 other places. Another learned potential climbed from 32 copies of the lowest tops. DFT tried 4 of the lowest paths, and a lower one may exist. Moves between sites and conformers are taken to be faster than the step. One calculator jumped between all these structures, which is the likely cause of any warning on its trajectory's energy.", "known_errors": ["Against 15 barriers of small molecules on Ru, Rh, Ir and NiAl, derived from measurements (three are those of functionals that match molecular beams, one of them RPBE), the mean absolute error was 0.41 eV (46% of the mean size) in rev-vdW-DF2, 0.50 (55%) in r²SCAN+rVV10, 0.35 (39%) in optB88-vdW and 0.16 (18%) in RPBE. On average rev-vdW-DF2 put the 7 from the gas 0.56 eV (77%) too low, the 5 splittings on the surface 0.29 eV (31%) too low and the 3 recombinations 0.28 eV (22%) too high. In rev-vdW-DF2, 29 differences between them of over 0.2 eV (0.87 on average) were 58% off, and 86% had the right sign. So rev-vdW-DF2 missed our pass mark (0.2 eV and 25%, with differences under 50% off and 85% right in sign). RPBE met it. Trends between faces are barely tested. No measured case had a halogen, a precursor or a large ligand, or was on Mo or a silicide.", "In all 26 whole reactions that were checked against tabulated enthalpies (of metal halides, carbonyls and RuO₄), all four methods put the way from the gaseous precursor to the film too far uphill, by a mean 1.6 to 1.9 eV a molecule (47% to 57% of the mean size). Their spread doesn't show this error, and how it's shared among the steps is unknown.", "A random 162 steps were searched again on PET-MAD alone, about three times as hard and from another seed. In rev-vdW-DF2 its top was over 0.1 eV lower (about 14% of a typical barrier) in 24, and that much higher in 11. Only 10 of the lower ones were converged saddles that lead to the products, and those were at most 0.5 eV lower.", "As a test of the program alone, VASP made r²SCAN+rVV10 single points on the same structures for 1099 steps of smaller fragments without spin. Its barriers differed from our DFT code's by a mean 0.004 eV (0.6% of their mean size), and by at most 0.03."], "outcome": "The top is a saddle that was converged on DFT's forces, with a negative curvature along its mode. DFT relaxations from its two sides gave the structures before and after it. Those could stop at 0.05 eV/Å, so either may be a shelf and no true minimum.", "top_above_the_reactants_eV": {"rev-vdW-DF2": 0.46, "r²SCAN+rVV10": 0.52, "optB88-vdW": 0.44, "RPBE": 0.41, "range": "0.11 eV, 24% of their mean size (0.08 eV without RPBE)"}, "reaction_energy_eV": {"rev-vdW-DF2": -0.12, "r²SCAN+rVV10": 0.03, "optB88-vdW": -0.05, "RPBE": 0.25, "range": "0.37 eV, 329% of their mean size (0.15 eV without RPBE)", "signs": "differ, but only by RPBE's"}, "rates": {"about": "By transition-state theory, at kT/h over the highest in free energy of the top and the two sides, with no tunnelling, diffusion or count of equivalent paths. Where two fragments meet, a constant is per site, and is to be multiplied by both coverages. The adsorbate's atoms vibrate harmonically on a rigid slab, with imaginary modes and those under 50 cm⁻¹ raised to that, which understates the entropy of what is loosely bound.", "°C": [200, 300, 400], "forward": {"rev-vdW-DF2_zero_point_change_to_the_top_eV": -0.02, "rev-vdW-DF2_prefactor_over_the_top_at_300_°C_per_s": "6.0e+12", "log10_rate_constant_per_s": {"rev-vdW-DF2": [8.0, 8.9, 9.5], "r²SCAN+rVV10": [7.4, 8.4, 9.0], "optB88-vdW": [8.2, 9.0, 9.6], "RPBE": [8.6, 9.3, 9.9], "range": [1.2, 0.9, 0.9], "range_without_RPBE": [0.8, 0.6, 0.6]}}, "backward": {"rev-vdW-DF2_zero_point_change_to_the_top_eV": -0.02, "rev-vdW-DF2_prefactor_over_the_top_at_300_°C_per_s": "2.5e+13", "log10_rate_constant_per_s": {"rev-vdW-DF2": [7.4, 8.5, 9.3], "r²SCAN+rVV10": [8.4, 9.3, 9.9], "optB88-vdW": [8.3, 9.3, 9.9], "RPBE": [11.9, 12.2, 12.4], "range": [4.5, 3.7, 3.1], "range_without_RPBE": [1.0, 0.8, 0.6]}}}, "in_rev-vdW-DF2": {"apart": {"NbCl3*": "Nb to 2 Nb and 4 Si; Cl to 1 Nb (×2)", "NbCl2*": "Nb to 3 Nb and 3 Si; Cl to 2 Nb; Cl to 1 Nb", "Cl*": "Cl to 1 Nb and 1 Si"}, "along_the_path": {"before": {"eV_against_the_top_on_the_structures_mesh": -0.45, "parting_Nb1–Cl4_Å": 2.5, "bonded": "Nb to 2 Nb and 4 Si; Cl to 1 Nb (×2)"}, "top": {"eV_against_the_top_on_the_structures_mesh": 0.0, "parting_Nb1–Cl4_Å": 3.23, "bonded": "Nb to 2 Nb and 4 Si; Cl to 1 Nb; Cl to 1 Nb and 1 Si"}, "after": {"eV_against_the_top_on_the_structures_mesh": -0.08, "parting_Nb1–Cl4_Å": 3.68, "bonded": "Nb to 2 Nb and 4 Si; Cl to 1 Nb; Cl to 1 Nb and 1 Si"}}, "at_the_top": {"bonds_to_the_slab_Å": {"Nb1–Si(s)": [2.56, 2.62, 2.62, 2.83], "Nb1–Nb(s)": [2.98, 3.43], "Cl2–Nb(s)": [2.58], "Cl4–Si(s)": [2.55], "Cl4–Nb(s)": [2.57]}, "own_bonds_Å": {"Nb1–Cl2": 2.5, "Nb1–Cl3": 2.34}, "bader_charge_e": -0.48, "bader_charges_e": {"Nb1": 1.27, "Cl2": -0.6, "Cl3": -0.55, "Cl4": -0.6}, "work_function_eV": {"clean": 4.98, "with_it": 5.33}, "d_band_centre_of_the_bonded_atoms_when_clean_eV": 0.64, "largest_move_of_a_slab_atom_Å": 0.95, "wavenumbers_cm-1": "114i 51 69 77 78 124 164 178 210 226 258 363", "structure_Å": "Nb1 0.00 0.00 1.06; Cl2 -1.75 -1.66 1.69; Cl3 0.96 -0.22 3.18; Cl4 0.88 3.02 1.78; Si(s) -0.30 -0.20 -1.54; Nb(s) -2.72 -1.19 -0.65; Nb(s) 0.48 2.38 -0.68; Si(s) 1.48 -1.78 -0.56; Si(s) 2.30 0.54 -0.06; Si(s) -1.96 1.29 0.04; Si(s) 1.35 4.86 0.08"}}, "doubts": ["Some of these results are doubtful; see the notes after them."], "notes_on_the_results": {"doubts": ["NbCl3* moves distant atoms of the slab by up to 0.94 Å, so its energy may include a change of the face itself.", "NbCl2* moves an atom of the slab by 1.6 Å, so it doesn't simply lie on the face as that was cut.", "The top moves distant atoms of the slab by up to 0.95 Å, so its energy may include a change of the face itself."]}, "run_times": ["a search for a fragment's poses with the learned potential PET-MAD (91 atoms): 553 s on 16 vCPUs (AMD EPYC).", "a search for a step's saddles with the learned potential PET-MAD (91 atoms): 438 s on 16 vCPUs (AMD EPYC).", "rev-vdW-DF2 search for a saddle and its ends in our DFT code, with the learned potential PET-MAD choosing the steps, 2 runs (91 atoms): 724 to 1,167 s each on 16 vCPUs (AMD EPYC).", "rev-vdW-DF2 relaxation of a slab in our DFT code (87 atoms): 33 s on 16 vCPUs (AMD EPYC).", "rev-vdW-DF2 single point on a slab in our DFT code, with a search for lower electronic states, 3 runs (87 to 91 atoms): 16 to 351 s each on 16 vCPUs (AMD EPYC).", "r²SCAN+rVV10 single point on a slab in our DFT code, with a search for lower electronic states, 2 runs (87 to 91 atoms): 89 to 204 s each on 16 vCPUs (AMD EPYC).", "optB88-vdW single point on a slab in our DFT code, with a search for lower electronic states, 2 runs (87 to 91 atoms): 48 to 69 s each on 16 vCPUs (AMD EPYC).", "RPBE single point on a slab in our DFT code, with a search for lower electronic states, 2 runs (87 to 91 atoms): 24 to 51 s each on 16 vCPUs (AMD EPYC).", "searches for saddles and their ends with a learned potential, and not DFT (91 atoms): 13 s on one shared H100.", "rev-vdW-DF2 force constants of an adsorbate by finite differences in our DFT code (91 atoms): 471 s on 16 vCPUs (AMD EPYC)."]}